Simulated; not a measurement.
{"formula": "Rb2NaSc3F12", "space_group": "R-3m", "property": "spin–orbit splittings at the band edges", "method": {"name": "r²SCAN with spin–orbit coupling", "program": "dft", "known_error": "In our tests on 11 semiconductors with no atom heavier than tellurium, r²SCAN's split-off energies were typically 5% under the measured ones (in Carrier and Wei, arXiv:cond-mat/0403409), while its gaps are usually too narrow, and its spin splittings have had only one test against measurement (Sakano et al., arXiv:1205.3005)."}, "notes": ["The bands, and so the gap, were made self-consistent with spin–orbit coupling, with no atom moved.", "The crystal has an inversion, which with time reversal keeps every level twofold, so no band's spins are split.", "Coordinates of k are in the reciprocal axes of the conventional cell.", "The remaining notes are on the crystal's structure and ground state.", "The gap of a halide in r²SCAN is typically 25 to 35% too narrow, by our tests."], "values": {"r²SCAN_gap_without_the_coupling_eV": 7.05, "r²SCAN_gap_with_the_coupling_eV": 7.04, "valence_top_at": "zone-boundary point k = (0, 0.5, 1)", "conduction_bottom_at": "zone-boundary point k = (0, 0, 1.5)", "valence_spin_splitting_meV": 0, "valence_spin_splitting_coefficient_α_eV_Å": 0, "conduction_spin_splitting_meV": 0, "conduction_spin_splitting_coefficient_α_eV_Å": 0}, "structure": {"cell": {"a": 7.768, "c": 18.46}, "sites": [["Rb", "6c", 0, 0, 0.3545], ["Na", "3a", 0, 0, 0], ["Sc", "9d", 0.5, 0, 0.5], ["F", "18h", 0.1249, 0.8751, 0.1772], ["F", "18h", 0.1522, 0.8478, 0.9394]], "relaxed_in": "r²SCAN", "starting_structure": "a calculated one from the Alexandria database"}, "ground_state": {"method": "r²SCAN", "program": "dft", "energy_above_hull_meV_per_atom": 57, "magnetic_order": "none"}, "notes_on_the_results": {"notes": ["Without the coupling, neither edge is a threefold level that lies clear of the other bands, so no split-off energy is given."]}, "run_times": {"this_property": ["r²SCAN+SOC single point with band energies (18 atoms, 3×3×3 k-mesh, with a search for the band edges over many further k-points): 18 s on 16 vCPUs (Intel Xeon)."]}}